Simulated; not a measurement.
{"formula": "PrPt", "space_group": "Pnma", "property": "relaxed structure and ground state", "method": {"name": "BEEF-vdW", "program": "VASP 6.6.1", "in_general": "The crystal is relaxed with density functional theory in VASP, a plane-wave PAW code, using BEEF-vdW, a nonlocal van der Waals functional that was trained on molecules, solids and surfaces, with spin. DFT starts from a learned potential's guess (PET-MAD or PET-OMat) where that lies near the starting structure, and from the starting structure too where the guess goes far. A few collinear magnetic orders are tried wherever a moment survives, and the relaxation keeps the starting symmetry unless such an order lowers it. All this is at 0 K, for perfectly ordered crystals, without zero-point energy, spin–orbit coupling or a Hubbard U. VASP gives the energies, forces and stresses, and our own optimiser moves the atoms and the cell, with the stress corrected for the finite cutoff.", "caveats": ["Holding 4f in the core can leave false steps in formation energy against La and Lu, which keep it in the valence. We haven't measured them in BEEF-vdW. A frozen 4f shell overstates the lanthanides' contraction. In our r²SCAN tests against measured cells, insulators' volumes were typically 2% too large with Pr or Nd and 1 to 2% too small with Dy to Tm, against 0.5% too large with Y, La or Lu.", "Our PAW files hold the 4f electrons of Pr in the core, as those of a trivalent ion, so its 4f moments and levels are left out unless a method treats that shell by name."]}, "notes": ["Pr is calculated as trivalent, with its 4f electrons held in the core, so their moment and levels are left out.", "Holding 4f in the core can leave false steps in formation energy against La and Lu, which keep it in the valence. We haven't measured them in BEEF-vdW. A frozen 4f shell overstates the lanthanides' contraction. In our r²SCAN tests against measured cells, insulators' volumes were typically 2% too large with Pr or Nd and 1 to 2% too small with Dy to Tm, against 0.5% too large with Y, La or Lu."], "values": {"volume_Å3_per_atom": 25.34, "density_g_per_cm3": 11.01, "formation_energy_eV_per_atom": -1.129, "band_gap_eV": 0.0, "magnetic_order_without_4f_moments": "none"}, "structure": {"cell": {"a": 7.423, "b": 4.697, "c": 5.814}, "sites": [["Pr", "4c", 0.1834, 0.25, 0.1417], ["Pt", "4c", 0.0444, 0.25, 0.6563]], "relaxed_in": "BEEF-vdW", "starting_structure": "a calculated one from the Materials Project", "before_relaxation": {"space_group": "Pnma", "cell": {"a": 7.418, "b": 4.619, "c": 5.744}, "sites": [["Pr", "4c", 0.1831, 0.25, 0.1381], ["Pt", "4c", 0.0444, 0.25, 0.6525]]}}, "notes_on_the_results": {"notes": ["Relaxed PrPt: space group Pnma, 8 atoms in the primitive cell, 25.34 Å³ per atom, 11.01 g/cm³", "Neighbours: Pr has 7 Pt at 3.00 to 3.19 Å and 8 Pr (4 at 3.87, 2 at 3.92 and 2 at 3.95 Å). Pt has 7 Pr at 3.00 to 3.19 Å and 2 Pt at 3.04 Å.", "Formation energy: −1.129 eV per atom, from double hcp Pr (space group P6_3/mmc) and fcc Pt (space group Fm-3m, ferromagnetic in BEEF-vdW, unlike the real metal).", "Magnetism: no moments. No lower state came from starting with parallel spins. Pr's 4f moment is left out, since its 4f electrons are held in the core.", "Band gap (BEEF-vdW): none, so it is a metal. The density of states at the Fermi level, averaged over about 0.1 eV, is 0.61 per eV per atom."]}, "run_times": {"this_calculation": ["VASP, BEEF-vdW single point, 4 runs (8 atoms): from 55 s (24 k-points, spin-polarised, light settings) to 2.3 min (240 k-points) on 16 vCPUs (AMD EPYC), summing to 6.5 min.", "The learned potential PET-OMat, finite-difference Hessian to precondition DFT's relaxation, 2 runs (8 atoms): 9 to 16 s each on 4 vCPUs (Intel Xeon).", "VASP, BEEF-vdW relaxation, 2 runs (8 atoms, 5 steps): 6.8 min (96 k-points) and 8.5 min (240 k-points) on 16 vCPUs (AMD EPYC).", "VASP, BEEF-vdW single point with band energies (8 atoms, 240 k-points, bands at 135 k-points): 4.3 min on 16 vCPUs (AMD EPYC).", "Together these used 7.0 vCPU-hours."]}}